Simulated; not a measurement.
{"formula": "Ta3MnFe2", "space_group": "Cmmm", "property": "relaxed structure and formation energy", "method": {"name": "r²SCAN", "program": "our DFT code", "known_error": "On magnetic metals in our tests, it missed measured formation enthalpies by 0.08 eV per atom and volumes by 2% on average. Its competing phases and elements may have used any of our builds. Put on one zero, their energies agreed within 0.13 meV per atom in nine of ten, but about one magnetic run in fifty ended in another state."}, "notes": ["A learned potential took the relaxation's first steps, and DFT finished it. No distortion of lower symmetry was looked for, except any that an order of spins or orbitals brings, so the crystal may be unstable against one.", "The values with spin–orbit coupling rest on a further run, with no atom moved and the spins started along c. All the others leave it out. In our tests on six compounds, our DFT code and VASP differed by 0.01 eV per atom on average in the coupling's effect on the formation energy.", "The hull is built from a list of measured and predicted phases of these elements, in the same method. Most of those were relaxed by a learned potential and then loosely by DFT, which in a few left the potential's cell as it was.", "In our tests the cohesive energies of 22 transition metals missed by 0.4 eV per atom on average, and a compound carries its elements' errors in proportion.", "The states at the Fermi level are averaged over about 0.1 eV.", "A label such as Ta1 counts that element's sites, in the structure's order.", "The formation energy is relative to bcc Ta, antiferromagnetic δ-Mn (lower in r²SCAN than its usual form) and ferromagnetic bcc Fe.", "Our list of phases has no other structure of this formula, so none was compared.", "r²SCAN puts the magnetic metals Cr, Fe and Co too low in energy beside many of their compounds, so one that has been made can seem unstable, most of all where that element is among its competing phases. In our tests, the formation energies of CoSb, Co₂P, Zr₂Co, HfCo₂, FeGe, FeSi and Cr₃Si lay about 0.1 to 0.2 eV per atom above measured ones, but those of Pt's alloys with Cr or Fe (CrPt₃, FePt, FePt₃ and Fe₃Pt) lay about as far below.", "r²SCAN can give a metal moments that are too large, or that the real one lacks, and can choose the wrong order."], "values": {"formation_energy_eV_per_atom": -0.061, "energy_above_hull_meV_per_atom": 44, "cohesive_energy_eV_per_atom": 6.13, "band_gap_eV": 0.0, "states_at_fermi_level_per_eV_per_atom": 0.57, "unenhanced_sommerfeld_coefficient_mJ_per_K2_per_mol_of_atoms": 1.35, "density_g_per_cm3": 13.78, "volume_Å3_per_atom": 14.25, "magnetic_order": "ferromagnetic", "kind_of_order_is_decided_in_this_method": true, "net_moment_μB_per_formula_unit": 1.91, "formation_energy_with_spin_orbit_eV_per_atom": -0.077, "band_gap_with_spin_orbit_eV": 0.0, "states_at_fermi_level_with_spin_orbit_per_eV_per_atom": 0.54, "dimensions_of_bonding": 3, "is_polar": false, "nearest_neighbours_Å": {"Ta–Mn": 2.63, "Ta–Fe": 2.64}, "neighbours": {"Ta1": "6 Fe (2 at 2.64 and 4 at 2.65 Å), 2 Mn at 2.65 Å and 6 Ta (1 at 3.04, 1 at 3.05 and 4 at 3.06 Å)", "Ta2": "3 Mn (1 at 2.63 and 2 at 2.64 Å), 5 Fe (2 at 2.64 and 3 at 2.65 Å) and 6 Ta (1 at 3.03, 2 at 3.05 and 3 at 3.06 Å)", "Mn": "8 Ta (2 at 2.63, 4 at 2.64 and 2 at 2.65 Å), 4 Fe (2 at 3.04 and 2 at 3.06 Å) and 2 Mn at 3.05 Å", "Fe1": "8 Ta at 2.64 Å, 2 Fe at 3.04 Å and 4 Mn at 3.06 Å", "Fe2": "8 Ta at 2.65 Å and 6 Fe (2 at 3.04 and 4 at 3.06 Å)", "Fe3": "8 Ta (2 at 2.64 and 6 at 2.65 Å), 2 Mn at 3.04 Å and 4 Fe at 3.06 Å"}, "lowest_mixture_of_other_formulas": [{"formula": "Ta7Fe6", "space_group": "R-3m", "share_of_atoms": 0.333, "formation_energy_eV_per_atom": -0.089, "structure_is_from": "the Materials Project"}, {"formula": "Ta6Fe7", "space_group": "R-3m", "share_of_atoms": 0.333, "formation_energy_eV_per_atom": -0.094, "structure_is_from": "the Materials Project"}, {"formula": "TaMn", "space_group": "Pm-3m", "share_of_atoms": 0.333, "formation_energy_eV_per_atom": -0.131, "structure_is_by_analogy": true}], "energy_above_that_mixture_meV_per_atom": 44}, "structure": {"cell": {"a": 4.328, "b": 12.975, "c": 6.089}, "sites": [["Ta", "4k", 0, 0, 0.2496], ["Ta", "8n", 0, 0.333, 0.2491], ["Mn", "4i", 0, 0.167, 0], ["Fe", "2b", 0.5, 0, 0], ["Fe", "2c", 0.5, 0, 0.5], ["Fe", "4j", 0, 0.1668, 0.5]], "relaxed_in": "r²SCAN", "before_relaxation": {"source": "a calculated one from the Alexandria database", "space_group": "Cmmm", "cell": {"a": 4.337, "b": 12.988, "c": 6.12}, "sites": [["Ta", "4k", 0, 0, 0.25], ["Ta", "8n", 0, 0.3332, 0.2494], ["Mn", "4i", 0, 0.1666, 0], ["Fe", "2b", 0.5, 0, 0], ["Fe", "2c", 0.5, 0, 0.5], ["Fe", "4j", 0, 0.167, 0.5]]}}, "run_times": {"relaxation_and_ground_state": ["The learned potential PET-OMat, first guess at the structure, which DFT may not use (12 atoms): 12 s on 4 vCPUs (AMD EPYC).", "Our DFT code, r²SCAN single point, 2 runs (12 atoms): 20 s (270 k-points, light settings) and 29 s (72 k-points, spin-polarised) on 4 vCPUs (Intel Xeon).", "Our DFT code, r²SCAN single point, 50 runs (spin-polarised): from 8 s (12 atoms, 270 k-points, light settings) to 3.6 min (24 atoms, 192 k-points, light settings) on 16 vCPUs, summing to 34 min.", "Our DFT code, r²SCAN relaxation, 9 runs (spin-polarised): from 19 s (12 atoms, 560 k-points, 4 steps) to 2.7 min (24 atoms, 280 k-points, 4 steps) on 16 vCPUs, summing to 7.0 min.", "Our DFT code, r²SCAN single point, 2 runs (12 atoms, spin-polarised, light settings): 18 s (216 k-points) and 29 s (240 k-points) on 16 vCPUs.", "Our DFT code, r²SCAN single point with band energies (12 atoms, 560 k-points, bands at 238 k-points, spin-polarised): 25 s on 16 vCPUs (AMD EPYC).", "Our DFT code, r²SCAN single point with density of states (12 atoms, 144 k-points, 1,152-point k-mesh for the density of states, spin-polarised): 12 s on 16 vCPUs (AMD EPYC).", "Our DFT code, r²SCAN+SOC single point with density of states (12 atoms, 144 k-points, 1,152-point k-mesh for the density of states): 42 s on 16 vCPUs (AMD EPYC).", "Together these used 11 vCPU-hours."]}}